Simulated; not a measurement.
{"formula": "CaMn2O4", "space_group": "Pbcm", "property": "sound speeds, the Debye temperature, and rough estimates of the thermal conductivity", "method": {"name": "Christoffel's equation for sound, starting from the crystal as relaxed in r²SCAN+D3", "program": "dft", "run_in": "r²SCAN+D3", "by_quantity": ["Debye temperature, longitudinal speed of sound, transverse speed of sound: r²SCAN+D3, from the elastic constants"], "in_general": "The elastic constants, from strained cells in the ground state's own method, give the speeds and the Debye temperature. Cahill's model gives the conductivity of a glass, and Slack's formula a rough one for the crystal, with no scattering calculated and the anharmonicity guessed from Poisson's ratio. In our test on 51 measured crystals, with r²SCAN's elastic constants, Slack's was typically off by a factor of 2.6, either way. The ground state's own program gives the stresses. Our own scripts fit the elastic constants to them, and apply the published formulas."}, "values": {"longitudinal_sound_speed_of_a_polycrystal_in_km/s": 7.11, "shear_sound_speed_of_a_polycrystal_in_km/s": 4.12, "Debye_mean_of_the_sound_speeds_in_km/s": 4.55, "highest_sound_speed_in_any_direction_in_km/s": 8.27, "lowest_sound_speed_in_any_direction_in_km/s": 3.82, "acoustic_impedance_of_a_polycrystal_in_MRayl": 33.6, "Debye_temperature_from_the_elastic_constants_in_K": 614, "least_lattice_thermal_conductivity_at_300_K_by_Cahill's_model_in_W/(m_K)": 1.38, "lattice_thermal_conductivity_at_300_K_by_Slack's_formula_in_W/(m_K)": 8.2}, "structure": {"cell": {"a": 3.146, "b": 9.897, "c": 9.649}, "sites": [["Ca", "4d", 0.1834, 0.147, 0.25], ["Mn", "8e", 0.2989, 0.6132, 0.5681], ["O", "4c", 0.0954, 0.25, 0], ["O", "4d", 0.3071, 0.8165, 0.25], ["O", "8e", 0.3014, 0.5271, 0.1078]], "relaxed_in": "r²SCAN+D3", "starting_structure": "a measured one from the Crystallography Open Database"}, "notes_on_the_results": {"notes": ["Sound, from the elastic constants by the DFT code's r²SCAN+D3: in a polycrystal 7.11 km/s lengthwise and 4.12 in shear, from a bulk modulus of 132 GPa, a shear modulus of 80.5 GPa and a density of 4.73 g/cm³. Its acoustic impedance is 33.6 MRayl.", "The three waves' speeds in km/s are 6.50, 4.01 and 3.82 along a; 6.78, 4.54 and 4.01 along b; 8.27, 4.54 and 3.82 along c. Over all directions they range from 3.82 to 8.27.", "Debye temperature: 614 K, from a mean speed of 4.55 km/s, which is over the single crystal's directions and weights the slowest waves most.", "Cahill's model gives 1.38 W/(m K) at 300 K for the conductivity that its lattice would have as a glass, which is roughly the least that it could have.", "Slack's formula gives 8.2 W/(m K) at 300 K, for 28 atoms in the primitive cell and a Grüneisen parameter of 1.48, which is only guessed from Poisson's ratio, 0.25. No scattering of phonons was calculated."]}, "run_times": {"this_calculation": ["r²SCAN+D3 relaxation in a fixed cell for the elastic constants, 7 runs (56 atoms, 45 k-points, spin-polarised): from 51 s (1 step) to 1.8 min (4 steps) on 16 vCPUs, summing to 8.6 min."]}}